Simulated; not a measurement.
{"formula": "RbCa2Ta3O10", "space_group": "P4/mmm", "property": "dielectric response", "method": {"name": "r²SCAN perturbation theory, at 0 K", "program": "dft", "known_error": "In our tests against measurements, in r²SCAN, electronic permittivities under 5, in transition metals' compounds, were typically 10% off (4 crystals)."}, "notes": ["The indices and the reflectance, at normal incidence, hold well below the gap and above the vibrations, and the polarisability is by Clausius and Mossotti's relation. A single permittivity is a mean over directions, and the single index and the reflectance follow from the mean electronic permittivity. The principal indices are listed lowest first, and the birefringence is their spread.", "Tensors have x along a and y in the plane of a and b, and a Born tensor is that of the atom at its site's listed position, with a row for each direction of the field. An element's sites are numbered in the structure's order.", "The listed frequencies are harmonic, at Γ and transverse, with each degenerate set given once, and a negative one is imaginary. Stability away from Γ wasn't calculated.", "The values leave out spin–orbit coupling.", "The remaining notes are on the crystal's structure and ground state.", "The gap in r²SCAN is typically 20 to 30% too narrow, by our tests."], "caution": "Some of these results are doubtful; see the notes after them.", "values": {"static_permittivity": null, "electronic_permittivity": 3.84, "ionic_permittivity": null, "refractive_index": 1.96, "principal_refractive_indices": [1.892, 1.991, 1.991], "birefringence": 0.098, "reflectance_below_the_gap": 0.105, "electronic_polarisability_Å3_per_formula_unit": 26.7, "static_permittivity_tensor": null, "electronic_permittivity_tensor": [[3.96, 0, 0], [0, 3.96, 0], [0, 0, 3.58]], "born_charges_e": [{"site": "Rb", "mean": 1.43, "tensor": [[1.24, 0, 0], [0, 1.24, 0], [0, 0, 1.81]]}, {"site": "Ca", "mean": 2.37, "tensor": [[2.53, 0, 0], [0, 2.53, 0], [0, 0, 2.04]]}, {"site": "Ta1", "mean": 7.09, "tensor": [[7.83, 0, 0], [0, 7.83, 0], [0, 0, 5.61]]}, {"site": "Ta2", "mean": 6.13, "tensor": [[6.6, 0, 0], [0, 6.6, 0], [0, 0, 5.19]]}, {"site": "O1", "mean": -2.95, "tensor": [[-5.97, 0, 0], [0, -1.67, 0], [0, 0, -1.21]]}, {"site": "O2", "mean": -1.86, "tensor": [[-1.1, 0, 0], [0, -1.1, 0], [0, 0, -3.38]]}, {"site": "O3", "mean": -2.52, "tensor": [[-1.91, 0, 0], [0, -1.91, 0], [0, 0, -3.76]]}, {"site": "O4", "mean": -2.71, "tensor": [[-5.06, 0, 0], [0, -1.78, 0], [0, 0, -1.29]]}], "infrared_active_frequencies_cm-1": [-79, 36, 60, 79, 116, 131, 193, 197, 204, 241, 366, 436, 617, 658, 680, 900], "permittivity_that_each_adds": null, "other_optical_frequencies_cm-1": [33, 90, 107, 187, 198, 215, 222, 287, 311, 311, 467, 618, 789, 936], "highest_polar_longitudinal_frequency_cm-1": 930}, "structure": {"cell": {"a": 3.902, "c": 15.117}, "sites": [["Rb", "1a", 0, 0, 0], ["Ca", "2g", 0, 0, 0.3501], ["Ta", "1d", 0.5, 0.5, 0.5], ["Ta", "2h", 0.5, 0.5, 0.219], ["O", "2e", 0, 0.5, 0.5], ["O", "2h", 0.5, 0.5, 0.1014], ["O", "2h", 0.5, 0.5, 0.371], ["O", "4i", 0, 0.5, 0.2472]], "relaxed_in": "r²SCAN", "starting_structure": "a measured one from the Crystallography Open Database"}, "ground_state": {"method": "r²SCAN", "program": "dft", "energy_above_hull_meV_per_atom": 38, "magnetic_order": "none"}, "notes_on_the_results": {"notes": ["The static permittivity is too unsure to count as a result. A vibration at Γ is imaginary, at 79i cm⁻¹, so in r²SCAN the crystal would distort, unless zero-point motion or heat holds it. The ions' response holds only at a minimum. Moving the atoms along the vibration at 79i cm⁻¹ would lower the space group to Amm2 or Pmm2, or further, depending on how its components are combined. From the electrons and the real vibrations alone, the static permittivity would be 35.4 in the plane of a and b and 17.0 along c, with a mean of 29.3. That leaves out a polar vibration that came out imaginary or at zero, so a real crystal's value may be far higher for a field along that vibration's dipole.", "The lowest optical vibration's kinetic energy is 68% O and 28% Ca, and the highest one's 92% O.", "By site, the lowest vibration's kinetic energy is 63% O1 and 28% Ca.", "The structure's symmetry forbids piezoelectricity."]}, "run_times": {"this_property": ["r²SCAN DFPT Γ-point phonons, permittivity and Born charges with their ground state (16 atoms, 36 k-points, further k-points of its own for the field's response): 53 s on 4 vCPUs (Intel Xeon 6975P-C)."]}}